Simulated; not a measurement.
{"formula": "Li2CrV(P2O7)2", "space_group": "P1", "property": "orbital make-up of the electronic states", "method": {"name": "r²SCAN+U (U = 1 eV on Cr and 1 eV on V), with Löwdin's projections of the states", "program": "our DFT code", "known_error": "In our tests on eleven compounds of Cr to Ni, VASP's U, which acts on other orbitals than our DFT code's, gave the d states 1 to 9 points more of the valence edge, in one made the lowest empty state another band's, and moved the d states' centre up by up to 0.4 eV and the anion's p down by up to 0.6 in the five where those were compared, while another choice of orbitals often changes a share by 10 to 60% of itself."}, "notes": ["Our DFT code projects the states on free atoms' orbitals, made orthogonal by Löwdin's method, and our own script averages over energy, so counts and shares are approximate.", "A shell's centre is the mean energy of the middle 80% of its filled states, over all its element's atoms, and its marks are the means around their 10% and 90% points. Its count includes its share of the bonds, so a formally empty shell has one too.", "Energies are from the valence-band top, and states are counted down to −12 eV. A shell may have gaps between its marks, so its centre is a mean and needn't be a level. Weight in a distant band can pull a mark far out, and the centre too.", "The U lowers the filled states of the shell that it acts on and raises the empty ones, so these figures depend on its size.", "The shares of the highest filled and the lowest empty state are means over any states that are degenerate with them. Those within 0.3 eV can differ, since a flatter band nearby can outweigh that state.", "The rest of the states lies in shells that aren't named, such as most elements' outer s, or in no orbital, as between the atoms. Most metals' empty p shells aren't projected on, so their neighbours' counts and shares take in part of that weight.", "The remaining notes are on the crystal's structure and ground state.", "In our tests on oxides, the gap in r²SCAN with a U missed measured ones by 0.5 eV on average, and was about as often too wide as too narrow.", "r²SCAN+U can choose the wrong magnetic order, or give one to a crystal that really has none."], "caution": "Some of these results are doubtful; see the notes after them.", "structure": {"cell": {"a": 4.804, "b": 6.964, "c": 8.084, "alpha": 89.68, "beta": 89.73, "gamma": 71.1}, "sites": [["Li", "1a", 0, 0, 0], ["Li", "1a", 0.352, 0.6554, 0.4992], ["Cr", "1a", 0.3936, 0.6004, 0.1377], ["V", "1a", 0.9631, 0.0567, 0.6376], ["P", "1a", 0.3935, 0.2421, 0.4181], ["P", "1a", 0.5813, 0.8024, 0.8185], ["P", "1a", 0.7767, 0.8483, 0.316], ["P", "1a", 0.9733, 0.4123, 0.9262], ["O", "1a", 0.047, 0.2098, 0.839], ["O", "1a", 0.1292, 0.1782, 0.4589], ["O", "1a", 0.2445, 0.4692, 0.9624], ["O", "1a", 0.3119, 0.4453, 0.3298], ["O", "1a", 0.3645, 0.8453, 0.6756], ["O", "1a", 0.4262, 0.8157, 0.9848], ["O", "1a", 0.5662, 0.726, 0.3168], ["O", "1a", 0.5776, 0.2439, 0.5709], ["O", "1a", 0.5883, 0.0823, 0.2859], ["O", "1a", 0.7848, 0.4189, 0.079], ["O", "1a", 0.7812, 0.5729, 0.7908], ["O", "1a", 0.781, 0.9332, 0.8172], ["O", "1a", 0.9297, 0.8338, 0.4817], ["O", "1a", 0.9904, 0.8036, 0.1711]], "relaxed_in": "r²SCAN+U (U = 1 eV on Cr and 1 eV on V)", "starting_structure": "a calculated one from the Alexandria database"}, "values": {"filled_shells": {"Cr 3d": {"electrons_per_atom": 4.0, "centre_eV": -3.0, "lower_mark_eV": -6.8, "upper_mark_eV": -1.0}, "V 3d": {"electrons_per_atom": 3.0, "centre_eV": -2.16, "lower_mark_eV": -6.9, "upper_mark_eV": -0.1}, "P 3p": {"electrons_per_atom": 1.1, "centre_eV": -6.86, "lower_mark_eV": -10.0, "upper_mark_eV": -3.8}, "O 2p": {"electrons_per_atom": 5.0, "centre_eV": -4.51, "lower_mark_eV": -8.1, "upper_mark_eV": -2.2}}, "shares_within_0.3_eV_of_the_valence_band_top_percent": {"V 3d": 76, "O 2p": 20, "P 3p": 1, "Cr 3d": 1, "the rest": 2}, "shares_within_0.3_eV_of_the_conduction_band_bottom_percent": {"V 3d": 85, "O 2p": 11, "P 3p": 2, "Cr 3d": 1, "the rest": 2}, "shares_of_the_highest_filled_state_percent": {"V 3d": 72, "O 2p": 25, "P 3p": 1, "the rest": 2}, "shares_of_the_lowest_empty_state_percent": {"V 3d": 85, "O 2p": 10, "P 3p": 2, "Cr 3d": 1, "the rest": 2}, "other_spins_edge_below_the_valence_band_top_eV": 1.54, "other_spins_edge_above_the_conduction_band_bottom_eV": 1.28, "top_and_bottom_have_opposite_spins": false}, "ground_state": {"method": "r²SCAN+U", "program": "our DFT code", "energy_above_hull_meV_per_atom": 0, "magnetic_order": "ferromagnetic", "kind_of_order_is_decided_in_this_method": false}, "notes_on_the_results": {"notes": ["What a shell has below the lowest energy that is counted, as in the 2s bands of N, O and F, is left out, so its count can be short. That limit may run through a band here, so the marks and centres of P 3p may depend on it.", "The remaining notes are on the crystal's structure and ground state.", "The magnetic order is undecided, since the lowest states are too close to rank with confidence.", "The gap depends on the order: in r²SCAN+U and on the same k-points, another state, with opposed spins and no net moment, has a gap that is 0.11 eV wider.", "The electrons with a U may settle in several states, and this is the lowest that a search found in this cell."]}, "run_times": {"this_property": ["Our DFT code, r²SCAN+U single point with density of states (22 atoms, 72 k-points, 756-point k-mesh for the density of states, spin-polarised): 2.5 min on 16 vCPUs (AMD EPYC)."]}}